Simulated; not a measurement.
{"formula": "Y4C7", "space_group": "P2_1/c", "property": "core-level shift in X-ray photoemission", "of": {"line": "Y 3d", "reference": "yttrium, in space group 194"}, "method": {"name": "r²SCAN without spin–orbit coupling, with a core electron taken out of one atom in a supercell of 66 atoms, and the valence electrons relaxed (ΔSCF). Our own script subtracts the reference crystal's result", "program": "VASP 6.6.1", "known_error": "In our tests on 43 lines of metals it missed the measured shifts by 0.3 eV on average, and Pd's and Pt's in intermetallics were about 0.6 too high."}, "notes": ["The sites of Y are numbered as the structure lists them, and a value without a site is the mean over its atoms.", "A positive shift is a higher binding energy than the reference's. The initial-state part is from the level's depth in the ground state, and the screening part is positive where the hole is screened less well than in the reference. Satellites, vibrations and surfaces are left out.", "The level's depth is from the crystal's own cell, and the screening part from two runs of the supercell with the same settings, with the hole and without. There the hole's atom is a species of its own, and the others may have softer PAW files.", "The reference was calculated at its measured structure."], "caution": "Some of these results are doubtful; see the notes after them.", "structure": {"cell": {"a": 3.713, "b": 13.709, "c": 6.472, "beta": 104.62}, "sites": [["Y", "4e", 0.0544, 0.1632, 0.1604], ["Y", "4e", 0.3676, 0.0553, 0.7397], ["C", "2a", 0, 0, 0], ["C", "4e", 0.2665, 0.6048, 0.0495], ["C", "4e", 0.3803, 0.6964, 0.0472], ["C", "4e", 0.4676, 0.2162, 0.9239]], "relaxed_in": "r²SCAN", "starting_structure": "a calculated one from the Materials Project"}, "values": {"binding_energy_from_the_fermi_level_eV": 155.84, "binding_energy_shift_eV": 0.04, "initial_state_part_eV": -0.89, "screening_part_eV": 0.93, "binding_energy_from_the_fermi_level_by_site_eV": {"Y1": 155.85, "Y2": 155.83}, "binding_energy_shift_by_site_eV": {"Y1": 0.05, "Y2": 0.03}, "initial_state_part_by_site_eV": {"Y1": -0.87, "Y2": -0.9}, "screening_part_by_site_eV": {"Y1": 0.92, "Y2": 0.93}, "counted_from": "the Fermi level", "reference_counted_from": "the Fermi level"}, "ground_state": {"method": "r²SCAN", "program": "our DFT code", "energy_above_hull_meV_per_atom": 0, "magnetic_order": "none"}, "notes_on_the_results": {"notes": ["The crystal has too few states at the Fermi level to take the hole's electron, so the supercell is left charged, with no correction for that. The energies may be too low by 0.1 to 0.3 eV.", "The remaining notes are on the crystal's structure and ground state.", "The ground state's bands, in r²SCAN, touch or overlap only slightly, and that functional can close a real gap."]}, "run_times": {"this_property": ["VASP, r²SCAN ground state with its core levels, 2 runs: 54 s (2 atoms, 3,888 k-points) and 5.6 min (22 atoms, 288 k-points) on 16 vCPUs (Intel Xeon).", "VASP, r²SCAN ΔSCF core-level binding energy from a ground state and a core-hole run, 5 runs: from 9.4 min (36 atoms, 3×3×3 k-mesh) to 19 min (66 atoms, 36 k-points) on 16 vCPUs, summing to 77 min.", "Together these used 22 vCPU-hours.", "Its runs, timed or not, include those on its reference."]}}